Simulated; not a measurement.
{"formula": "CaFe(NO)(CN)5·4H2O", "space_group": "P-1", "property": "Mössbauer parameters", "of": {"nucleus": "57Fe"}, "method": {"name": "r²SCAN+rVV10", "program": "dft", "known_error": "In our tests its isomer shifts missed 37 measured ones by 0.07 mm/s on average, and its splittings were typically a quarter off, but far more in FeSi, FeP and FeSe and where d orbitals are nearly degenerate."}, "notes": ["The parameters are for atoms at rest. Velocities are for the γ ray of 14.41 keV. The splitting has the sign of eQVzz, for the excited level's tabulated quadrupole moment Q of +160 mb (Stone, IAEA, INDC(NDS)-0833, 2021).", "The isomer shift is against α-iron, at room temperature, from the density at the nucleus by a straight line that is fitted to the measured shifts of 37 sites.", "The remaining notes are on the crystal's structure and ground state.", "The gap in r²SCAN+rVV10 is typically 20 to 30% too narrow, by our tests."], "values": {"sites": {"Fe": {"isomer_shift_mm_per_s": -0.31, "quadrupole_splitting_mm_per_s": 1.44, "Vzz_1e21_V_per_m2": 8.64, "asymmetry": 0.08, "Vzz_axis": "towards a neighbouring N"}}}, "structure": {"cell": {"a": 7.566, "b": 8.879, "c": 9.907, "alpha": 77.96, "beta": 68.12, "gamma": 78.92}, "sites": [["Ca", "2i", 0.0652, 0.2549, 0.2322], ["Fe", "2i", 0.3825, 0.2081, 0.6628], ["C", "2i", 0.1738, 0.3721, 0.6884], ["C", "2i", 0.2199, 0.0602, 0.6803], ["C", "2i", 0.2846, 0.1647, 0.8725], ["C", "2i", 0.4204, 0.9556, 0.3184], ["C", "2i", 0.4711, 0.6575, 0.3077], ["O", "2i", 0.0314, 0.7568, 0.5096], ["O", "2i", 0.1389, 0.6368, 0.9045], ["O", "2i", 0.3034, 0.7878, 0.0308], ["O", "2i", 0.3379, 0.3868, 0.1012], ["O", "2i", 0.4796, 0.7329, 0.6424], ["N", "2i", 0.0526, 0.4758, 0.709], ["N", "2i", 0.121, 0.9683, 0.6958], ["N", "2i", 0.2247, 0.1367, -0.0002], ["N", "2i", 0.301, 0.0527, 0.3013], ["N", "2i", 0.3793, 0.5831, 0.2828], ["N", "2i", 0.4644, 0.2433, 0.4813], ["H", "2i", 0.0175, 0.8495, 0.4412], ["H", "2i", 0.104, 0.6762, 0.4512], ["H", "2i", 0.1806, 0.6973, 0.957], ["H", "2i", 0.1888, 0.5306, 0.93], ["H", "2i", 0.2804, 0.9, 0.0269], ["H", "2i", 0.2882, 0.7442, 0.1322], ["H", "2i", 0.3597, 0.4538, 0.1586], ["H", "2i", 0.4592, 0.3214, 0.0612]], "relaxed_in": "r²SCAN+rVV10", "starting_structure": "a measured one from the Crystallography Open Database"}, "ground_state": {"method": "r²SCAN+rVV10", "program": "dft", "energy_above_hull_meV_per_atom": 318, "magnetic_order": "none"}, "notes_on_the_results": {"notes": ["By Löwdin's projections, Fe's d orbitals hold 6.70 electrons, and dxy + dx²−y² − (dxz + dyz)/2 − dz² is +0.39, with z along the axis of Vzz. These counts move charge from anions to cations, so they compare only between sites with like neighbours, and to about 0.03 electron. A positive imbalance makes Vzz more positive, but uneven p orbitals, which aren't counted, often outweigh it.", "The remaining notes are on the crystal's structure and ground state.", "Its volume ends 7% smaller than in the measured structure from which it began. The calculation leaves out thermal and zero-point expansion."]}, "run_times": {"this_property": ["r²SCAN+rVV10 single point with electric field gradients (52 atoms, 80 k-points): 39 s on 16 vCPUs (AMD EPYC).", "r²SCAN+rVV10 single point (52 atoms, 80 k-points): 58 s on 16 vCPUs (AMD EPYC).", "Together these used 26 vCPU-minutes."]}}